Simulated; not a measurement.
{"formula": "Na3AlF6", "space_group": "P2_1/c", "property": "the electronic and static permittivities, Born charges and optical vibrations at Γ", "method": {"name": "the dielectric response, starting from the crystal as relaxed in revPBE", "program": "our DFT code", "run_in": "revPBE", "as_run": ["Our DFT code calculated the response to a field and the vibrations at Γ by perturbation theory in revPBE, for the relaxed crystal."], "by_quantity": ["birefringence: revPBE, of the electrons alone, at long wavelengths; in size", "refractive index: revPBE, of the electrons alone, at long wavelengths"], "in_general": "Perturbation theory gives the electronic permittivity and, except in most magnets, the Born charges. Where it can't take the ground state's functional, another stands in. Harmonic vibrations give the ions' part. Against measurements, r²SCAN's electronic permittivity was typically 5% off (HSE06's 2%), at worst 31% high or 66% low, and the top frequency 3%. Across 120 crystals, r²SCAN's static permittivity was typically 4% off below 20, and 21% above. Our DFT code gives the electrons' response and force constants. A repeat uses VASP. Our own scripts take slopes where runs give only forces or Berry phases, impose symmetry and sum rules, find the modes, and apply Gonze and Lee's formulas."}, "notes": ["Our DFT code calculated the response to a field and the vibrations at Γ by perturbation theory in revPBE, for the relaxed crystal."], "values": {"electronic_permittivity": 1.84, "static_permittivity": 8.2, "refractive_index": 1.356, "birefringence": 0.002, "lowest_optical_vibration_at_Γ_in_cm⁻¹": 65, "highest_vibration_at_Γ_without_the_longitudinal_shift_in_cm⁻¹": 566, "highest_vibration_at_Γ_with_the_longitudinal_shift_in_cm⁻¹": 622}, "structure": {"cell": {"a": 5.586, "b": 5.781, "c": 9.808, "beta": 124.64}, "sites": [["Na", "2a", 0, 0, 0], ["Na", "4e", 0.2304, 0.0495, 0.7445], ["Al", "2d", 0.5, 0, 0.5], ["F", "4e", 0.1855, 0.1738, 0.4546], ["F", "4e", 0.2701, 0.736, 0.433], ["F", "4e", 0.3903, 0.0503, 0.2849]], "relaxed_in": "revPBE", "starting_structure": "a measured one from the Crystallography Open Database"}, "notes_on_the_results": {"notes": ["Electronic permittivity ε∞, with the ions held: 1.84 along b, and from 1.84 to 1.84 in the plane of a and c, with a mean of 1.84. Well below the gap and above the vibrations, the mean gives a refractive index of 1.356, and the birefringence is 0.002.", "Born charges in e, as means over directions: Na1 +1.08, Na2 +1.09, Al +2.68, F1 −0.99 (principal values −1.26, −0.86 and −0.84), F2 −0.99 (principal values −1.29, −0.86 and −0.83), F3 −0.99 (principal values −1.27, −0.87 and −0.82).", "Static permittivity, with the ions free and the cell held: 6.70 along b, and from 6.57 to 11.4 in the plane of a and c, with a mean of 8.22. Of the 6.38 that the ions add to the mean, 1.83 comes from the vibration at 77 cm⁻¹ (kinetic energy 64% F, 26% Na and 11% Al), 0.97 from that at 151 cm⁻¹ (55% Na and 42% F) and 0.73 from that at 135 cm⁻¹ (58% Na and 32% F). The polar vibrations' mean frequency, weighted by what each adds and taken over inverse squares, is 113 cm⁻¹.", "Optical vibrations at Γ, without the longitudinal shift, run from 65 to 566 cm⁻¹, and number 57. The lowest one's kinetic energy is 75% F and 25% Na, and the highest one's 66% Al and 33% F. With the field that a long polar wave brings, the highest frequency in any direction is 622 cm⁻¹, and that vibration's kinetic energy is 61% Al and 37% F."]}, "run_times": {"this_calculation": ["Our DFT code, revPBE DFPT Γ-point phonons, permittivity and Born charges with their ground state (20 atoms, 36 k-points): 71 s on 16 vCPUs (AMD EPYC)."]}}